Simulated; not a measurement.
{"formula": "Ga2Se5", "space_group": "C2/m", "property": "point defect", "of": {"defect": "Se vacancy", "site": ["Se", "4i", 0.4145, 0, 0.115]}, "method": {"name": "r²SCAN+rVV10 supercell at one k-point, searched from several starting structures in PBEsol, corrected for its size, and set against HSE06's band edges", "program": "VASP 6.6.1, with our DFT code for the band edges and the permittivity, and pydefect 0.10.1 for the correction", "known_error": "Seven anion vacancies' levels were 0.6 eV from measured ones on average; formation energies were 0.5 eV off for Schottky and Frenkel pairs, nearly all in halides, and a like calculation of neutral oxygen vacancies was 0.8 eV off."}, "notes": ["Only the nearest neighbours are listed, so longer bonds may be left out.", "The remaining notes are on the crystal's structure and ground state.", "The gap in r²SCAN+rVV10 is typically 20 to 30% too narrow, by our tests."], "caution": "Some of these results are doubtful; see the notes after them.", "values": {"host_band_gap_eV": 1.86, "stable_charges": [1, 0, -1, -2], "transition_levels": [{"charges": "+1/0", "above_valence_band_eV": 0.65, "below_conduction_band_eV": 1.21}, {"charges": "0/-1", "above_valence_band_eV": 0.94, "below_conduction_band_eV": 0.92}, {"charges": "-1/-2", "above_valence_band_eV": 1.4, "below_conduction_band_eV": 0.46}], "formation_energy_with_fermi_level_at_valence_band_top_eV": {"+2": 0.62, "+1": 0.29, "0": 0.94, "-1": 1.88, "-2": 3.28}, "formation_energy_with_fermi_level_in_mid_gap_eV": 0.94, "growth_for_these_energies": {"favours_the_defect": "most", "chemical_potentials_from_elements_at_0_K_eV": {"Se": 0.0}, "in_equilibrium_with": ["the phases into which the crystal would decompose, in its place", "elemental Se"]}, "unpaired_electrons": {"+1": 1, "0": 0, "-1": 1, "-2": 0}, "capture_of_a_carrier": {"charge_before": -1, "captures": "hole", "zero_phonon_line_eV": 0.94, "relaxation_energy_eV": 0.73, "mean_phonon_energy_meV": 12, "huang_rhys_factor": 61.4, "classical_barrier_to_nonradiative_capture_eV": 0.01, "emission_peak_if_radiative_eV": null, "emission_width_at_300_K_eV": null}}, "structure": {"cell": {"a": 12.459, "b": 3.781, "c": 9.109, "beta": 125.78}, "sites": [["Ga", "4i", 0.3789, 0, 0.6026], ["Se", "2a", 0, 0, 0], ["Se", "4i", 0.1797, 0, 0.6031], ["Se", "4i", 0.4145, 0, 0.115]], "relaxed_in": "r²SCAN+rVV10", "starting_structure": "a calculated one from the Open Quantum Materials Database"}, "ground_state": {"method": "r²SCAN+rVV10", "program": "our DFT code", "energy_above_hull_meV_per_atom": 33, "magnetic_order": "none"}, "notes_on_the_results": {"notes": ["By its imaginary polar vibration the perfect crystal would distort at 0 K, and these numbers are for the undistorted form.", "Charges from +2 to −2 were calculated, in a supercell of 56 atoms whose images lie 11.8 Å apart. There, at one mean-value k-point, away from Γ, VASP relaxed 17 defect structures with PBEsol, and then, with r²SCAN+rVV10, the best at each charge that the defect held. A relaxation stops, often at its first step in the second functional, once it is predicted to gain under 4 meV more in the first or 8 meV in the second, and that gain is counted. One that runs out of steps may have up to 50 meV left. The size correction (after Kumagai and Oba) uses a static permittivity taken as 7 to over 200 by axis. In our DFT code's perturbation theory with r²SCAN a polar vibration is imaginary, at 71i cm⁻¹, so the crystal has no static permittivity of its own, and that vibration is taken as real and very soft. Of three sites it is on the one that is lowest at a charge of 0, by 0.68 and 1.37 eV in PBEsol. Its other charges were started only there, and on another site its levels may differ.", "Aligned by the mean electrostatic potential, HSE06's valence-band top lies 0.25 eV below r²SCAN+rVV10's, and its conduction-band bottom 0.22 eV above r²SCAN+rVV10's, whose gap is 1.39 eV with the supercell's settings. Unless it is said below, a deep level stays put while those edges move, so its depth changes by that edge's shift.", "At a charge of 0, its nearest Ga (at first 2.34 Å away) moves about 0.15 Å inwards, and its 2 nearest Se (at first 2.67 Å away) move by up to 0.2 Å outwards and 0.6 Å inwards. At a charge of −1, with one unpaired electron and 80% of the atoms' spin on four Se, one Se atom nearby moves 1.0 Å, to lie between two empty sites, and then has 1 Se at 2.38 Å and 1 Ga at 2.47 Å. At a charge of +1, with one unpaired electron and 78% of the atoms' spin on three Se, one Se atom nearby moves 1.9 Å, to lie between two empty sites, and then has 1 Se at 2.33 Å and 1 Ga at 2.44 Å. At a charge of −2, one Ga atom nearby moves 1.0 Å, and then has 5 Se at 2.47 to 2.98 Å.", "At a charge of +2 it or the atoms near it can rearrange, but the best such structure that was found misses being stable by 0.33 eV where it comes nearest: its nearest Ga (at first 2.34 Å away) moves by under 0.05 Å on average, and its 2 nearest Se (at first 2.67 Å away) move by up to 0.3 Å outwards and 0.3 Å inwards.", "These energies put the crystal 33 meV per atom above its competing phases of other formulas, so it is taken as level with them, which narrows the chemical potentials' range or fixes them.", "At a charge of −1 the defect can capture a hole from the valence-band top, which frees 0.94 eV. The atoms then move, by 12.0 amu^½ Å in mass-weighted distance, and give 0.73 eV to phonons, so the emission peaks at 0.21 eV. Of that relaxation, 0.17 eV is the correction for the cell's size, mostly for the ions' polarisation beyond it. The motion and its forces are only those within the cell. By the forces that set off that motion, the phonons' mean energy is 12 meV, and so the Huang–Rhys factor is 61. That makes the band 0.22 eV wide at half its height in the cold, and 0.46 eV at 300 K. The two states' parabolas cross 0.01 eV up, which is the classical barrier to capture without light. Any error in HSE06's gap passes into these energies. Stiff modes rule the phonons' mean energy, so the Huang–Rhys factor is a lower bound. By these energies so much of what the capture frees goes to phonons that it would hardly give light, so its peak and width are only for information. In our tests in GaN, this method's emission peaks were 0.15 to 0.9 eV too low.", "With the Fermi level less than 0.22 eV below the conduction-band bottom its energy is below zero, so it would form until it had pushed the Fermi level back.", "The remaining notes are on the crystal's structure and ground state.", "An estimate puts this formula's other structure higher. It rests on a stored DFT result in our DFT code's r²SCAN+D4, shifted by a fit to the scale of our DFT code's r²SCAN+rVV10. Only the shift depends on a structure that a learned potential relaxed."]}, "run_times": {"this_property": ["Our DFT code, r²SCAN single point, 2 runs (7 atoms): 4 s (60 k-points) and 11 s (225 k-points) on 4 vCPUs.", "Our DFT code, r²SCAN single point with band energies, 4 runs (7 atoms): from 5 s (60 k-points, bands at 30 k-points) to 13 s (60 k-points, bands at 35 k-points) on 4 vCPUs, summing to 42 s.", "Our DFT code, HSE06 single point with band energies (7 atoms, 108 k-points, bands at 9 k-points): 2.7 min on 16 vCPUs (AMD EPYC).", "Our DFT code, r²SCAN DFPT Γ-point phonons, permittivity and Born charges with their ground state (7 atoms, 108 k-points, further k-points of its own for the field's response): 49 s on 16 vCPUs (AMD EPYC).", "pydefect, finite-size charge corrections, 17 runs: 2 to 5 s each on 4 vCPUs, summing to 61 s.", "Its runs, timed or not, include those on the perfect crystal, and any on an element, but not those behind its hull of competing phases."]}}